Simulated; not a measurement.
{"series": "Core levels of the products of the adsorption of compounds of Mo on Ru(0001), with a full layer of H in fcc hollows", "what_changes": "the ligands", "about": "These values are gathered from the members' own records, and the series may have further members that aren't given here. A pair of members is compared in the methods that have both. The methods disagree on it if two put it in opposite orders, each by more than any stated margin, and it's otherwise too close to tell if one is within that margin. Signs are counted likewise. A percentage is null where the mean size is within the margin. Agreement between methods doesn't show that they're right.", "quantities": [{"quantity": "Mo 3d5/2 binding energy from the Fermi level, in eV", "methods_and_checks": ["Plane-wave PAW DFT in VASP 6.6.1, as the difference of total energies with and without a core hole, corrected on a surface for the hole's periodic images. Each functional takes the same structure, which r²SCAN+rVV10 in our DFT code relaxed, mostly from a learned potential's proposal. Each element's binding energies are tied to one measured line, so the functionals' agreement on their size shows little, and it's their changes between members that test them. The runs have a frozen core, and on our test molecules r²SCAN's 2p shifts of Al, Si, P and S were on average 6 to 7% larger than all-electron PySCF's, by up to 0.6 eV, and some metals' were off by as large a share or more. A small shift whose initial- and final-state parts nearly cancel can be off by a larger one. A member with unlike atoms of an element gives the sort that its note names. Unless the quantity names an element, that atom can be of another element from one member to the next, as the one that binds comes first. Outside metals each face has its own zero, its vacuum level, so a change of binding energy between faces includes that of their potentials, and spectra wouldn't show it as it stands. Members can differ in their site and coverage, and their own records have the known errors."], "members": [{"member": "Mo(NMe2)4", "note": "3d5/2 of Mo in C8H25MoN4, bonded to 4 N, and to Ru of the surface; its sort is unchecked against measurements", "r²SCAN": 229.36, "RPBE": 229.2, "PBEsol": 229.17}, {"member": "Mo(NtBu)2(NMe2)2", "note": "3d5/2 of Mo in C12H31MoN4 (which has no bond to the surface), bonded to 4 N; its own record has a doubt; its sort is unchecked against measurements", "r²SCAN": 230.38, "RPBE": 230.19, "PBEsol": 230.1}], "agreement": {"margin": 0.1, "all methods": {"on_each_member's_sign": {"agree": 2, "disagree": 0}, "on_each_pair's_order": {"agree": 1, "disagree": 0}}, "RPBE against r²SCAN": {"on_each_member's_sign": {"agree": 2, "disagree": 0}, "on_each_pair's_order": {"agree": 1, "disagree": 0}, "mean_difference": -0.175, "mean_absolute_difference_as_percent_of_the_mean_size": 0.1, "mean_absolute_difference_in_changes_between_members_as_percent_of_their_mean_size": 2.9}, "PBEsol against r²SCAN": {"on_each_member's_sign": {"agree": 2, "disagree": 0}, "on_each_pair's_order": {"agree": 1, "disagree": 0}, "mean_difference": -0.235, "mean_absolute_difference_as_percent_of_the_mean_size": 0.1, "mean_absolute_difference_in_changes_between_members_as_percent_of_their_mean_size": 8.8}}}, {"quantity": "shift of the named atom's line from the free molecule's, in eV", "methods_and_checks": ["Plane-wave PAW DFT in VASP 6.6.1, as the difference of total energies with and without a core hole, corrected on a surface for the hole's periodic images. Each functional takes the same structure, which r²SCAN+rVV10 in our DFT code relaxed, mostly from a learned potential's proposal. Each element's binding energies are tied to one measured line, so the functionals' agreement on their size shows little, and it's their changes between members that test them. The runs have a frozen core, and on our test molecules r²SCAN's 2p shifts of Al, Si, P and S were on average 6 to 7% larger than all-electron PySCF's, by up to 0.6 eV, and some metals' were off by as large a share or more. A small shift whose initial- and final-state parts nearly cancel can be off by a larger one. A member with unlike atoms of an element gives the sort that its note names. Unless the quantity names an element, that atom can be of another element from one member to the next, as the one that binds comes first. Outside metals each face has its own zero, its vacuum level, so a change of binding energy between faces includes that of their potentials, and spectra wouldn't show it as it stands. Members can differ in their site and coverage, and their own records have the known errors."], "members": [{"member": "Mo(NMe2)4", "note": "3d5/2 of Mo in C8H25MoN4, bonded to 4 N, and to Ru of the surface; counted from free Mo(NMe2)4's Mo bonded to 4 N; its sort is unchecked against measurements", "r²SCAN": 0.86, "RPBE": 0.72, "PBEsol": 0.93}, {"member": "Mo(NtBu)2(NMe2)2", "note": "3d5/2 of Mo in C12H31MoN4 (which has no bond to the surface), bonded to 4 N; counted from free Mo(NtBu)2(NMe2)2's Mo bonded to 4 N; its own record has a doubt; its sort is unchecked against measurements", "r²SCAN": 0.21, "RPBE": 0.15, "PBEsol": 0.29}], "agreement": {"margin": 0.1, "all methods": {"on_each_member's_sign": {"agree": 2, "disagree": 0}, "on_each_pair's_order": {"agree": 1, "disagree": 0}}, "RPBE against r²SCAN": {"on_each_member's_sign": {"agree": 2, "disagree": 0}, "on_each_pair's_order": {"agree": 1, "disagree": 0}, "mean_difference": -0.1, "mean_absolute_difference_as_percent_of_the_mean_size": 18.7, "mean_absolute_difference_in_changes_between_members_as_percent_of_their_mean_size": 12.3}, "PBEsol against r²SCAN": {"on_each_member's_sign": {"agree": 2, "disagree": 0}, "on_each_pair's_order": {"agree": 1, "disagree": 0}, "mean_difference": 0.075, "mean_absolute_difference_as_percent_of_the_mean_size": 14.0, "mean_absolute_difference_in_changes_between_members_as_percent_of_their_mean_size": 1.5}}}, {"quantity": "N 1s binding energy from the Fermi level, in eV", "methods_and_checks": ["Plane-wave PAW DFT in VASP 6.6.1, as the difference of total energies with and without a core hole, corrected on a surface for the hole's periodic images. Each functional takes the same structure, which r²SCAN+rVV10 in our DFT code relaxed, mostly from a learned potential's proposal. Each element's binding energies are tied to one measured line, so the functionals' agreement on their size shows little, and it's their changes between members that test them. The runs have a frozen core, and on our test molecules r²SCAN's 2p shifts of Al, Si, P and S were on average 6 to 7% larger than all-electron PySCF's, by up to 0.6 eV, and some metals' were off by as large a share or more. A small shift whose initial- and final-state parts nearly cancel can be off by a larger one. A member with unlike atoms of an element gives the sort that its note names. Unless the quantity names an element, that atom can be of another element from one member to the next, as the one that binds comes first. Outside metals each face has its own zero, its vacuum level, so a change of binding energy between faces includes that of their potentials, and spectra wouldn't show it as it stands. Members can differ in their site and coverage, and their own records have the known errors."], "members": [{"member": "Mo(NMe2)4", "note": "1s of N in C8H25MoN4, bonded to H, 2 C and Mo; its sort is unchecked against measurements", "r²SCAN": 399.59, "RPBE": 399.59, "PBEsol": 399.63}, {"member": "Mo(NtBu)2(NMe2)2", "note": "1s of N in C12H31MoN4 (which has no bond to the surface), bonded to H, 2 C and Mo; its own record has a doubt; its sort is unchecked against measurements", "r²SCAN": 400.75, "RPBE": 400.75, "PBEsol": 400.74}], "agreement": {"margin": 0.1, "all methods": {"on_each_member's_sign": {"agree": 2, "disagree": 0}, "on_each_pair's_order": {"agree": 1, "disagree": 0}}, "RPBE against r²SCAN": {"on_each_member's_sign": {"agree": 2, "disagree": 0}, "on_each_pair's_order": {"agree": 1, "disagree": 0}, "mean_difference": 0.0, "mean_absolute_difference_as_percent_of_the_mean_size": 0.0, "mean_absolute_difference_in_changes_between_members_as_percent_of_their_mean_size": 0.0}, "PBEsol against r²SCAN": {"on_each_member's_sign": {"agree": 2, "disagree": 0}, "on_each_pair's_order": {"agree": 1, "disagree": 0}, "mean_difference": 0.015, "mean_absolute_difference_as_percent_of_the_mean_size": 0.0, "mean_absolute_difference_in_changes_between_members_as_percent_of_their_mean_size": 4.3}}}, {"quantity": "C 1s binding energy from the Fermi level, in eV", "methods_and_checks": ["Plane-wave PAW DFT in VASP 6.6.1, as the difference of total energies with and without a core hole, corrected on a surface for the hole's periodic images. Each functional takes the same structure, which r²SCAN+rVV10 in our DFT code relaxed, mostly from a learned potential's proposal. Each element's binding energies are tied to one measured line, so the functionals' agreement on their size shows little, and it's their changes between members that test them. The runs have a frozen core, and on our test molecules r²SCAN's 2p shifts of Al, Si, P and S were on average 6 to 7% larger than all-electron PySCF's, by up to 0.6 eV, and some metals' were off by as large a share or more. A small shift whose initial- and final-state parts nearly cancel can be off by a larger one. A member with unlike atoms of an element gives the sort that its note names. Unless the quantity names an element, that atom can be of another element from one member to the next, as the one that binds comes first. Outside metals each face has its own zero, its vacuum level, so a change of binding energy between faces includes that of their potentials, and spectra wouldn't show it as it stands. Members can differ in their site and coverage, and their own records have the known errors."], "members": [{"member": "Mo(NMe2)4", "note": "1s of C in C8H25MoN4, bonded to 3 H and N; its sort is unchecked against measurements", "r²SCAN": 285.59, "RPBE": 285.57, "PBEsol": 285.54}, {"member": "Mo(NtBu)2(NMe2)2", "note": "1s of C in C12H31MoN4 (which has no bond to the surface), bonded to 3 H and N; the mean of 1 at 285.92 and 3 at 286.57 in r²SCAN; its own record has a doubt; its sort is unchecked against measurements", "r²SCAN": 286.41, "RPBE": 286.39, "PBEsol": 286.26}], "agreement": {"margin": 0.1, "all methods": {"on_each_member's_sign": {"agree": 2, "disagree": 0}, "on_each_pair's_order": {"agree": 1, "disagree": 0}}, "RPBE against r²SCAN": {"on_each_member's_sign": {"agree": 2, "disagree": 0}, "on_each_pair's_order": {"agree": 1, "disagree": 0}, "mean_difference": -0.02, "mean_absolute_difference_as_percent_of_the_mean_size": 0.0, "mean_absolute_difference_in_changes_between_members_as_percent_of_their_mean_size": 0.0}, "PBEsol against r²SCAN": {"on_each_member's_sign": {"agree": 2, "disagree": 0}, "on_each_pair's_order": {"agree": 1, "disagree": 0}, "mean_difference": -0.1, "mean_absolute_difference_as_percent_of_the_mean_size": 0.0, "mean_absolute_difference_in_changes_between_members_as_percent_of_their_mean_size": 12.2}}}, {"quantity": "shift from the substrate's own line, of a surface atom that the species has changed, in eV", "methods_and_checks": ["Plane-wave PAW DFT in VASP 6.6.1, as the difference of total energies with and without a core hole, corrected on a surface for the hole's periodic images. Each functional takes the same structure, which r²SCAN+rVV10 in our DFT code relaxed, mostly from a learned potential's proposal. Each element's binding energies are tied to one measured line, so the functionals' agreement on their size shows little, and it's their changes between members that test them. The runs have a frozen core, and on our test molecules r²SCAN's 2p shifts of Al, Si, P and S were on average 6 to 7% larger than all-electron PySCF's, by up to 0.6 eV, and some metals' were off by as large a share or more. A small shift whose initial- and final-state parts nearly cancel can be off by a larger one. A member with unlike atoms of an element gives the sort that its note names. Unless the quantity names an element, that atom can be of another element from one member to the next, as the one that binds comes first. Outside metals each face has its own zero, its vacuum level, so a change of binding energy between faces includes that of their potentials, and spectra wouldn't show it as it stands. Members can differ in their site and coverage, and their own records have the known errors."], "members": [{"member": "Mo(NMe2)4", "note": "3d5/2 of surface Ru bonded to 2 H and 9 Ru, and to Mo of the species; its sort is unchecked against measurements", "r²SCAN": 0.02, "RPBE": -0.01, "PBEsol": -0.04}, {"member": "Mo(NtBu)2(NMe2)2", "note": "3d5/2 of surface Ru bonded to 2 H and 9 Ru; its sort is unchecked against measurements", "r²SCAN": -0.29, "RPBE": -0.27, "PBEsol": -0.28}], "agreement": {"margin": 0.1, "all methods": {"on_each_member's_sign": {"agree": 1, "disagree": 0, "too_close_to_tell": 1}, "on_each_pair's_order": {"agree": 1, "disagree": 0}}, "RPBE against r²SCAN": {"on_each_member's_sign": {"agree": 1, "disagree": 0, "too_close_to_tell": 1}, "on_each_pair's_order": {"agree": 1, "disagree": 0}, "mean_difference": -0.005, "mean_absolute_difference_as_percent_of_the_mean_size": 16.1, "mean_absolute_difference_in_changes_between_members_as_percent_of_their_mean_size": 16.1}, "PBEsol against r²SCAN": {"on_each_member's_sign": {"agree": 1, "disagree": 0, "too_close_to_tell": 1}, "on_each_pair's_order": {"agree": 1, "disagree": 0}, "mean_difference": -0.025, "mean_absolute_difference_as_percent_of_the_mean_size": 22.6, "mean_absolute_difference_in_changes_between_members_as_percent_of_their_mean_size": 22.6}}}]}